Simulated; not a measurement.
{"formula": "Rb2MnF4", "space_group": "I4/mmm", "property": "band gap", "method": {"name": "HSE06, without phonons or spin–orbit coupling", "program": "dft", "known_error": "We have no test on such salts of divalent manganese, and in our tests on ten ionic halides without moments, to which it gave 4 to 6 eV, HSE06 was 1.1 to 2.6 eV narrower than the measured band gap."}, "notes": ["Whether the gap is direct is judged in the zone of the magnetic cell, which is twice as large as the crystal's primitive cell and folds its bands.", "Excitations within a partly filled d shell can absorb light far below this gap.", "The remaining notes are on the crystal's structure and ground state.", "r²SCAN+U can choose the wrong magnetic order, or give one to a crystal that really has none."], "values": {"band_gap_eV": 4.94, "gap_type": "indirect", "least_direct_gap_eV": 5.03, "sizes_of_the_largest_moments_within_atomic_spheres_μB": {"Mn": 4.26}}, "structure": {"cell": {"a": 4.235, "c": 13.855}, "sites": [["Rb", "4e", 0, 0, 0.3534], ["Mn", "2a", 0, 0, 0], ["F", "4c", 0, 0.5, 0], ["F", "4e", 0, 0, 0.1526]], "relaxed_in": "r²SCAN+U (U = 1.7 eV on Mn)", "starting_structure": "a calculated one from the Materials Project"}, "ground_state": {"method": "r²SCAN+U", "program": "dft", "energy_above_hull_meV_per_atom": 0, "band_gap_eV": 3.92, "magnetic_order": "antiferromagnetic"}, "run_times": {"this_property": ["HSE06 single point with band energies (14 atoms, 24 k-points, bands at 3 k-points, spin-polarised): 27 s on 16 vCPUs (Intel Xeon)."]}}